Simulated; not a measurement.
{"formula": "Hf2RuRh", "space_group": "Pmma", "property": "relaxed structure and formation energy", "method": {"name": "r²SCAN", "program": "dft", "known_error": "On alloys and other crystals with few anions or none in our tests, it missed measured formation enthalpies by 0.05 eV per atom and volumes by 1.5% on average. Its competing phases and elements may have used any of our builds. Put on one zero, their energies agreed within 0.13 meV per atom in nine of ten, but about one magnetic run in fifty ended in another state."}, "notes": ["A learned potential took the relaxation's first steps, and DFT finished it. No distortion of lower symmetry was looked for, except any that an order of spins or orbitals brings, so the crystal may be unstable against one.", "The values with spin–orbit coupling rest on a further run, with no atom moved. All the others leave it out.", "The hull is built from a list of measured and predicted phases of these elements, in the same method. Most of those were relaxed by a learned potential and then loosely by DFT, which in a few left the potential's cell as it was.", "In our tests the cohesive energies of 22 transition metals missed by 0.4 eV per atom on average, and a compound carries its elements' errors in proportion.", "The states at the Fermi level are averaged over about 0.1 eV.", "A label such as Hf1 counts that element's sites, in the structure's order.", "The formation energy is relative to hcp Hf, hcp Ru and fcc Rh."], "values": {"formation_energy_eV_per_atom": -0.86, "energy_above_hull_meV_per_atom": 45, "cohesive_energy_eV_per_atom": 6.97, "band_gap_eV": 0.0, "states_at_fermi_level_per_eV_per_atom": 0.7, "unenhanced_sommerfeld_coefficient_mJ_per_K2_per_mol_of_atoms": 1.64, "density_g_per_cm3": 13.69, "volume_Å3_per_atom": 17.01, "magnetic_order": "none", "formation_energy_with_spin_orbit_eV_per_atom": -0.869, "band_gap_with_spin_orbit_eV": 0.0, "states_at_fermi_level_with_spin_orbit_per_eV_per_atom": 0.71, "dimensions_of_bonding": 3, "is_polar": false, "nearest_neighbours_Å": {"Hf–Ru": 2.79, "Hf–Rh": 2.81}, "neighbours": {"Hf1": "6 Ru (2 at 2.80 and 4 at 2.81 Å), 2 Rh at 2.81 Å and 6 Hf (2 at 3.21 and 4 at 3.24 Å)", "Hf2": "2 Ru at 2.79 Å, 6 Rh (4 at 2.81 and 2 at 2.83 Å) and 6 Hf (4 at 3.24 and 2 at 3.26 Å)", "Ru": "8 Hf (2 at 2.79, 2 at 2.80 and 4 at 2.81 Å), 2 Rh at 3.22 Å and 4 Ru (2 at 3.24 and 2 at 3.25 Å)", "Rh": "8 Hf (6 at 2.81 and 2 at 2.83 Å), 2 Ru at 3.22 Å and 4 Rh (2 at 3.24 and 2 at 3.25 Å)"}, "lowest_mixture_of_other_formulas": [{"formula": "HfRh", "space_group": "Cmcm", "share_of_atoms": 0.5, "formation_energy_eV_per_atom": -0.946, "structure_is_by_analogy": true}, {"formula": "HfRu", "space_group": "Pm-3m", "share_of_atoms": 0.5, "formation_energy_eV_per_atom": -0.864, "structure_is_from": "the Materials Project"}], "energy_above_that_mixture_meV_per_atom": 45}, "structure": {"cell": {"a": 4.583, "b": 3.243, "c": 9.154}, "sites": [["Hf", "2e", 0.25, 0, 0.1231], ["Hf", "2e", 0.25, 0, 0.6265], ["Ru", "2f", 0.25, 0.5, 0.8741], ["Rh", "2f", 0.25, 0.5, 0.3738]], "relaxed_in": "r²SCAN", "before_relaxation": {"source": "a calculated one from the Alexandria database", "space_group": "Pmma", "cell": {"a": 4.613, "b": 3.246, "c": 9.215}, "sites": [["Hf", "2e", 0.25, 0, 0.1229], ["Hf", "2e", 0.25, 0, 0.6267], ["Ru", "2f", 0.25, 0.5, 0.8743], ["Rh", "2f", 0.25, 0.5, 0.3735]]}}, "notes_on_the_results": {"notes": ["Another structure of this formula, one from the Materials Project in space group Fm-3m, lies 9 meV per atom above the crystal.", "No lower state came from starting with parallel or opposed spins. The first, coarse run had moments, which died in the relaxation."]}, "run_times": {"relaxation_and_ground_state": ["The learned potential PET-MAD, first guess at the structure, which DFT may not use (8 atoms): 13 s on 4 vCPUs (AMD EPYC).", "r²SCAN single point, 10 runs (8 atoms): from 11 s (240 k-points, light settings) to 51 s (240 k-points, spin-polarised, light settings) on 4 vCPUs (Intel Xeon), summing to 4.6 min.", "r²SCAN single point, 4 runs (16 atoms, spin-polarised, light settings): from 23 s (120 k-points) to 32 s (112 k-points) on 16 vCPUs (Intel Xeon), summing to 1.8 min.", "r²SCAN relaxation, 3 runs (8 atoms): from 20 s (640 k-points, 4 steps) to 33 s (288 k-points, spin-polarised, 5 steps) on 16 vCPUs (Intel Xeon), summing to 81 s.", "r²SCAN single point with band energies (8 atoms, 324 k-points, bands at 269 k-points): 14 s on 16 vCPUs (Intel Xeon).", "r²SCAN single point with density of states (8 atoms, 180 k-points, 1,440-point k-mesh for the density of states): 16 s on 16 vCPUs (Intel Xeon).", "r²SCAN+SOC single point with density of states (8 atoms, 180 k-points, 1,440-point k-mesh for the density of states): 61 s on 16 vCPUs (Intel Xeon).", "Together these used 94 vCPU-minutes."]}}